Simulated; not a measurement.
{"material": "amorphous Si₂₉In₂₀Te₅₁", "family": "selector and phase-change alloys", "design": {"base": "Te", "second": "In", "second_percent": 20, "third": "Si", "third_percent": 29, "fourth": null, "fourth_percent": 0}, "nominal_atomic_percent": {"In": 20.0, "Si": 29.0, "Te": 51.0}, "method": "One cell of this glass, which learned potentials quenched from the melt and DFT then relaxed. One cell's values scatter about the glass's. The melts were cooled under a load, which was chosen to bring six trial glasses near their measured densities. So fast a quench leaves more disorder than a real glass has, and the composition may really crystallise or unmix. VASP then calculated the cells in r²SCAN+rVV10 at one k-point, without spin. A learned potential proposes how the ions follow a strain or a field, and directions in which it slides are pinned. That can leave one cell's modulus a fifth too high. The moduli are Voigt's averages, an upper bound. Neighbours are counted within 0.4 Å of the sum of their covalent radii but not across four-membered rings, and their means are over the atoms. The mean bond length averages each kind of bond's median. The formation energy is from the elements' crystals and molecules, with no correction. The electrons' responses are plain r²SCAN's. The spectrum is of independent electrons on a finer mesh, with the empty bands raised by HSE06's shift. Tauc's line is fitted where α is 100,000 to 400,000 per cm. The index is at 1550 nm, from that spectrum alone. The index leaves out the defects' absorption, below the Tauc gap or under 0.25 eV in r²SCAN. A nearly gapless cell's index can be a fifth from the others'.", "check_against_measurements": {"summary": "Against measurements on chalcogenide films and glasses, this method's mean error, and its root-mean-square error in a change, were: density 3% low and 4% (32 cases, and 1 with no value); Young's modulus 14% low and 20% (32 cases); index 7% high and 11% (18 cases); dielectric constant κ 4% high and 24% (8 cases, and 2 with no value); Tauc gap 22% low and 29% (27 cases). Over amorphous materials of all sorts, they were 1% high and 2% for 50 bond lengths, and 1% high and 13% for 53 coordination numbers. Between like materials the Tauc gap did no better than predicting no change. There were too few cases to judge dielectric constant κ. No formation energy or thermal conductivity was compared.", "properties": {"density": {"bar": "met", "least_change_taken_as_resolved": "10%"}, "Young's modulus": {"bar": "missed, with an error in a change of 20%, against a bar of 13% and 44% for predicting no change", "least_change_taken_as_resolved": "22%"}, "refractive index": {"bar": "missed, with an error in a change of 11%, against a bar of 3.5% and 22% for predicting no change", "least_change_taken_as_resolved": "13%"}, "mean bond length": {"bar": "missed, with an error in a change of 2.7% among films, against a bar of 2% and 22% for predicting no change", "least_change_taken_as_resolved": "4%"}, "mean coordination number": {"bar": "missed, with an error in a change of 13% (15% among films), against a bar of 10% and 69% for predicting no change", "least_change_taken_as_resolved": "17%"}}, "failed": {"Tauc gap, between like materials": "an error in a change of 29%, against a bar of 9% and 24% for predicting no change"}}, "atoms_in_the_cell": {"In": 20, "Si": 29, "Te": 51}, "density_g_per_cm3": 4.951, "youngs_modulus_gpa": 27.357, "mean_coordination": 2.94, "mean_bond_length_angstrom": 2.66, "formation_energy_ev_per_atom": -0.078, "bulk_modulus_gpa": 22.202, "shear_modulus_gpa": 10.565, "failures": [], "structure_from_the_learned_potential": {"cubic_cell_side_angstrom": 14.813, "positions_angstrom": {"In": [[1.329, 13.088, 3.068], [10.829, 3.071, 13.577], [7.95, 1.183, 8.833], [12.615, 13.771, 1.935], [4.577, 11.452, 10.344], [3.156, 10.425, 6.636], [7.261, 12.039, 7.179], [4.292, 2.373, 6.784], [5.48, 1.171, 13.996], [11.622, 8.151, 14.52], [4.357, 5.596, 14.765], [4.05, 14.178, 2.238], [12.383, 11.858, 13.207], [10.703, 5.118, 9.762], [10.919, 0.357, 4.88], [0.367, 8.045, 1.924], [0.09, 13.191, 6.227], [5.245, 4.658, 11.464], [13.944, 2.625, 1.624], [2.103, 3.228, 13.217]], "Si": [[12.119, 7.787, 6.862], [10.695, 9.457, 7.475], [7.381, 7.134, 3.526], [0.527, 9.499, 12.711], [2.448, 14.278, 5.921], [8.799, 12.598, 14.754], [11.026, 2.952, 3.642], [7.773, 4.045, 5.944], [6.795, 5.187, 7.758], [13.964, 2.467, 11.219], [9.191, 14.031, 12.866], [7.71, 13.481, 1.888], [14.354, 8.44, 6.735], [7.843, 6.777, 13.079], [10.673, 6.51, 5.48], [0.67, 0.983, 9.083], [14.238, 9.892, 8.641], [5.132, 7.957, 0.756], [7.342, 8.476, 14.694], [12.761, 6.156, 8.42], [8.578, 7.682, 5.466], [3.796, 9.731, 14.779], [7.384, 7.48, 7.483], [12.132, 6.388, 3.634], [14.092, 5.306, 4.405], [8.274, 13.193, 10.857], [13.971, 9.056, 10.838], [7.394, 10.815, 13.929], [5.279, 11.529, 14.651]], "Te": [[2.701, 1.601, 4.589], [6.946, 4.619, 14.05], [5.377, 9.123, 7.935], [1.205, 5.515, 2.836], [1.02, 9.534, 5.032], [0.29, 11.798, 13.6], [1.286, 11.612, 8.625], [12.742, 12.581, 4.498], [5.989, 11.646, 2.269], [7.036, 1.592, 6.083], [14.107, 6.559, 10.537], [5.054, 8.073, 3.312], [6.394, 7.296, 11.107], [9.395, 10.084, 5.396], [10.241, 6.1, 12.577], [3.059, 9.364, 12.359], [13.555, 0.353, 7.668], [6.111, 14.25, 10.093], [7.822, 3.921, 9.786], [13.495, 2.87, 4.714], [8.166, 1.509, 12.864], [10.953, 11.563, 0.875], [14.654, 7.444, 14.026], [11.011, 1.226, 1.594], [9.824, 13.858, 8.925], [10.259, 4.221, 6.591], [0.184, 14.646, 0.82], [11.635, 14.416, 12.549], [12.181, 11.37, 8.182], [12.707, 8.763, 3.087], [3.023, 0.207, 8.397], [0.163, 5.898, 6.809], [4.406, 12.74, 5.506], [11.459, 4.927, 1.728], [4.084, 13.482, 13.633], [8.794, 13.255, 4.094], [7.675, 10.739, 11.348], [4.302, 4.941, 7.957], [11.648, 9.665, 11.65], [14.117, 3.584, 13.454], [3.519, 3.011, 0.869], [8.943, 8.142, 1.804], [2.791, 5.818, 12.402], [7.312, 4.564, 3.515], [4.067, 2.013, 11.568], [0.717, 3.469, 9.491], [11.567, 2.436, 10.456], [2.185, 10.229, 1.832], [9.185, 8.19, 9.13], [0.264, 0.191, 11.442], [6.615, 0.932, 1.862]]}}, "structure_relaxed_by_dft": {"cubic_cell_side_angstrom": 14.776, "positions_angstrom": {"In": [[0.947, 13.227, 3.1], [10.739, 2.96, 13.628], [7.788, 1.034, 8.833], [12.382, 14.174, 1.565], [4.85, 10.895, 9.999], [3.187, 10.628, 7.065], [7.217, 11.998, 7.073], [4.311, 2.232, 6.694], [5.344, 1.127, 14.022], [11.553, 8.25, 14.59], [4.175, 5.617, 14.67], [3.748, 14.134, 2.149], [12.219, 11.839, 13.141], [10.817, 5.214, 9.787], [10.759, 0.344, 4.986], [0.371, 8.314, 1.957], [14.682, 12.889, 6.379], [5.212, 4.572, 11.425], [0.206, 3.179, 1.624], [2.013, 3.098, 12.907]], "Si": [[12.237, 7.625, 6.9], [10.773, 9.25, 7.534], [7.432, 7.013, 3.536], [0.402, 9.431, 12.785], [2.249, 14.132, 5.705], [8.663, 12.534, 14.768], [11.217, 3.514, 3.396], [7.9, 3.882, 5.948], [6.868, 5.001, 7.723], [13.802, 2.345, 11.097], [9.048, 13.995, 12.923], [7.562, 13.394, 1.952], [14.368, 8.571, 6.74], [7.722, 6.746, 13.069], [10.826, 6.38, 5.418], [0.611, 0.945, 8.9], [14.249, 9.881, 8.752], [5.056, 7.946, 0.787], [7.264, 8.437, 14.688], [13.065, 5.846, 8.233], [8.721, 7.484, 5.441], [3.724, 9.723, 14.744], [7.532, 7.267, 7.445], [12.36, 6.504, 3.607], [14.326, 5.474, 4.428], [8.285, 13.091, 10.876], [13.852, 8.974, 10.882], [7.342, 10.744, 13.883], [5.214, 11.498, 14.528]], "Te": [[2.567, 1.649, 4.576], [6.799, 4.591, 14.052], [5.556, 8.951, 7.543], [1.59, 5.994, 3.074], [0.999, 10.007, 5.212], [0.117, 11.697, 13.787], [1.142, 11.751, 9.014], [12.813, 12.779, 4.129], [5.791, 11.605, 2.22], [7.068, 1.414, 6.037], [13.886, 6.464, 10.588], [5.093, 7.948, 3.352], [6.241, 7.263, 11.114], [9.457, 9.909, 5.486], [10.142, 6.072, 12.698], [2.91, 9.406, 12.352], [13.503, 0.525, 7.356], [6.038, 13.961, 10.091], [7.78, 3.788, 9.795], [13.655, 3.01, 4.474], [8.015, 1.496, 12.919], [10.852, 11.649, 0.918], [14.585, 7.358, 14.138], [10.474, 1.428, 2.012], [9.865, 13.861, 9.019], [10.381, 4.149, 6.683], [0.204, 0.081, 0.806], [11.5, 14.523, 12.838], [12.173, 11.267, 8.177], [12.665, 8.946, 3.175], [2.944, 0.07, 8.203], [0.547, 6.132, 6.769], [4.367, 12.766, 5.416], [12.002, 5.167, 1.485], [3.948, 13.424, 13.563], [8.751, 13.021, 4.081], [7.889, 10.602, 11.36], [4.36, 4.852, 7.723], [11.509, 9.593, 11.63], [13.994, 3.4, 13.36], [3.357, 2.935, 0.711], [8.921, 8.105, 1.79], [2.693, 5.757, 12.238], [7.4, 4.444, 3.522], [4.113, 1.925, 11.394], [0.643, 3.413, 9.415], [11.401, 2.439, 10.366], [2.262, 10.404, 1.916], [9.296, 7.903, 9.171], [0.076, 0.01, 11.184], [6.439, 0.875, 1.988]]}}, "run_times": ["melt and quench on a learned NEP in LAMMPS, and an anneal on PET-MAD-S 1.6, 6 runs (100 atoms): 815 to 931 s each on 4 vCPUs (AMD EPYC, Intel Xeon).", "r²SCAN+rVV10 relaxation in VASP, 6 runs (100 atoms): 736 to 1,547 s each on 16 vCPUs (AMD EPYC, Intel Xeon).", "r²SCAN response to a field in VASP, with no result: 99 s on 16 vCPUs (AMD EPYC).", "r²SCAN+rVV10 elastic constants in VASP, 6 runs (100 atoms): 789 to 2,613 s each on 16 vCPUs (AMD EPYC, Intel Xeon).", "HSE06 levels in VASP, 4 runs (100 atoms): 139 to 210 s each on 16 vCPUs (AMD EPYC, Intel Xeon).", "r²SCAN optical spectrum in VASP, 4 runs (100 atoms): 329 to 522 s each on 16 vCPUs (AMD EPYC, Intel Xeon).", "r²SCAN response to a field in VASP, 3 runs (100 atoms): 1,529 to 2,437 s each on 16 vCPUs (AMD EPYC, Intel Xeon).", "r²SCAN+rVV10 force constants in VASP, 3 runs (100 atoms): 488 to 1,275 s each on 16 vCPUs (AMD EPYC, Intel Xeon)."]}